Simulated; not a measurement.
{"formula": "Ca3Ag7Ge4", "space_group": "C2/m", "property": "relaxed structure and formation energy", "method": {"name": "r²SCAN", "program": "dft", "known_error": "On alloys and other crystals with few anions or none in our tests, it missed measured formation enthalpies by 0.05 eV per atom and volumes by 1.5% on average. Its competing phases and elements may have used any of our builds. Put on one zero, their energies agreed within 0.13 meV per atom in nine of ten, but about one magnetic run in fifty ended in another state."}, "notes": ["A learned potential took the relaxation's first steps, and DFT finished it. No distortion of lower symmetry was looked for, except any that an order of spins or orbitals brings, so the crystal may be unstable against one.", "The hull is built from a list of measured and predicted phases of these elements, in the same method. Most of those were relaxed by a learned potential and then loosely by DFT, which in a few left the potential's cell as it was.", "In our tests the cohesive energies of 22 transition metals missed by 0.4 eV per atom on average, and a compound carries its elements' errors in proportion.", "The states at the Fermi level are averaged over about 0.1 eV.", "A label such as Ca1 counts that element's sites, in the structure's order.", "The formation energy is relative to fcc Ca, fcc Ag and diamond Ge."], "values": {"formation_energy_eV_per_atom": -0.286, "energy_above_hull_meV_per_atom": 62, "cohesive_energy_eV_per_atom": 3.28, "band_gap_eV": 0.0, "states_at_fermi_level_per_eV_per_atom": 0.33, "unenhanced_sommerfeld_coefficient_mJ_per_K2_per_mol_of_atoms": 0.78, "density_g_per_cm3": 6.82, "volume_Å3_per_atom": 20.29, "magnetic_order": "none", "dimensions_of_bonding": 3, "is_polar": false, "nearest_neighbours_Å": {"Ag–Ge": 2.62, "Ca–Ge": 3.09}, "neighbours": {"Ca1": "6 Ge (2 at 3.12 and 4 at 3.38 Å) and 10 Ag (2 at 3.22, 4 at 3.49 and 4 at 3.62 Å)", "Ca2": "4 Ge (2 at 3.09 and 2 at 3.19 Å) and 10 Ag at 3.17 to 3.38 Å [2 more Ge at 3.67 to 3.78 Å]", "Ag1": "2 Ge at 2.62 Å (180° apart), 6 Ag (2 at 2.99 and 4 at 3.06 Å) and 4 Ca at 3.38 Å", "Ag2": "3 Ge (2 at 2.62 and 1 at 2.72 Å), 3 Ag (2 at 2.91 and 1 at 2.99 Å) and 4 Ca (1 at 3.22, 2 at 3.24 and 1 at 3.29 Å)", "Ag3": "4 Ge (1 at 2.65, 2 at 2.69 and 1 at 2.72 Å), 1 Ag at 2.82 Å and 5 Ca (2 at 3.17, 1 at 3.31 and 2 at 3.62 Å) [2 more Ag at 3.34 Å]", "Ag4": "3 Ge (1 at 2.66 and 2 at 2.75 Å), 5 Ag (1 at 2.82, 2 at 2.91 and 2 at 3.06 Å) and 4 Ca (1 at 3.28, 1 at 3.35 and 2 at 3.49 Å)", "Ge1": "6 Ag at 2.62 to 2.75 Å and 3 Ca (1 at 3.12 and 2 at 3.19 Å) [1 more Ca at 3.78 Å]", "Ge2": "5 Ag at 2.62 to 2.72 Å and 4 Ca (2 at 3.09 and 2 at 3.38 Å) [1 more Ca at 3.67 Å]"}, "shortest_distances_of_other_pairs_Å": {"Ge–Ge": 4.0}, "lowest_mixture_of_other_formulas": [{"formula": "CaAgGe", "space_group": "Pnma", "share_of_atoms": 0.429, "formation_energy_eV_per_atom": -0.531, "structure_is_from": "the Materials Project"}, {"formula": "Ag", "share_of_atoms": 0.357}, {"formula": "CaGe2", "space_group": "R-3m", "share_of_atoms": 0.214, "formation_energy_eV_per_atom": -0.56, "structure_is_from": "the Materials Project"}], "energy_above_that_mixture_meV_per_atom": 62}, "structure": {"cell": {"a": 16.335, "b": 4.425, "c": 9.615, "beta": 125.17}, "sites": [["Ca", "2a", 0, 0, 0], ["Ca", "4i", 0.3086, 0, 0.3093], ["Ag", "2c", 0, 0, 0.5], ["Ag", "4i", 0.1467, 0, 0.4087], ["Ag", "4i", 0.3161, 0, 0.9724], ["Ag", "4i", 0.4942, 0, 0.714], ["Ge", "4i", 0.1165, 0, 0.8327], ["Ge", "4i", 0.3303, 0, 0.7109]], "relaxed_in": "r²SCAN", "before_relaxation": {"source": "a calculated one from the Alexandria database", "space_group": "C2/m", "cell": {"a": 16.429, "b": 4.45, "c": 9.732, "beta": 124.91}, "sites": [["Ca", "2a", 0, 0, 0], ["Ca", "4i", 0.3117, 0, 0.3125], ["Ag", "2c", 0, 0, 0.5], ["Ag", "4i", 0.1484, 0, 0.4098], ["Ag", "4i", 0.3146, 0, 0.9724], ["Ag", "4i", 0.4939, 0, 0.7172], ["Ge", "4i", 0.1147, 0, 0.8312], ["Ge", "4i", 0.3288, 0, 0.7123]]}}, "notes_on_the_results": {"notes": ["Another structure of this formula, one built by analogy with a form of Ca₃Au₇Ge₄, in space group Imm2, lies 17 meV per atom below the crystal. That structure has a formation energy of −0.303 eV per atom and 20.2 Å³ per atom, and is listed with 14 atoms in its primitive cell. On its own mesh of k-points, that structure's gap is zero in r²SCAN.", "No lower state came from starting with parallel or opposed spins."]}, "run_times": {"relaxation_and_ground_state": ["The learned potential PET-MAD, first guess at the structure, which DFT may not use (14 atoms): 14 s on 4 vCPUs (Intel Xeon).", "r²SCAN single point, 3 runs (14 atoms): from 13 s (144 k-points, light settings) to 30 s (135 k-points, light settings) on 4 vCPUs (Intel Xeon), summing to 66 s.", "r²SCAN single point, 10 runs: from 9 s (14 atoms, 160 k-points, light settings) to 52 s (28 atoms, 80 k-points, spin-polarised, light settings) on 16 vCPUs (Intel Xeon), summing to 4.5 min.", "r²SCAN relaxation (14 atoms, 135 k-points, 5 steps): 20 s on 16 vCPUs (Intel Xeon).", "r²SCAN single point with band energies (14 atoms, 160 k-points, bands at 214 k-points): 40 s on 16 vCPUs (Intel Xeon).", "Together these used 93 vCPU-minutes."]}}